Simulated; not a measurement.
{"material": "Mo₀.₇₅W₀.₂₅Se₂ on SnS", "family": "stacked monolayers of unlike semiconductors", "design": {"first": "SnS", "second": "Mo0.75W0.25Se2"}, "what": "The band offsets of one monolayer on another. The barrier for an electron is the second sheet's conduction edge less the first's, and for a hole the first's valence edge less the second's. Where a sheet's two faces are of different elements, the one named last faces the other sheet. A polar sheet's free structure may be given either way up. No sheet's stability was tested. Structures are Cartesian, in Å.", "method": "Each free sheet is relaxed in r²SCAN+rVV10 within its structure type, after a rough relaxation in PBEsol. Its band edges against the vacuum are HSE06's, with r²SCAN's shift by spin–orbit coupling. A slightly strained common cell, relaxed in r²SCAN+rVV10, adds the dipole that joining makes. It stands for a twisted or incommensurate stack, on which the spacing and binding depend. The sheets' mixing of states and screening of each other are left out, as are excitons, and an alloy is one ordered cell. All is in VASP, without spin polarisation.", "check_against_measurements": {"summary": "No barrier for electrons was scored against a measurement in this family. Five between dichalcogenides of Mo, W or Pt were missed by 0.07 eV on average (Baranowski 2017, Li 2021, Catanzaro 2023, Zhao 2024, Zhang 2025). The one that was found for another sheet, from MoS₂ into BN, is converted from two measurements for holes that disagree (Xing 2020, Huberich 2026), and the calculation is 1.3 eV under their mean. The barrier for holes failed its check, mostly through doubtful measurements that it missed by up to 2.8 eV, as from WSe₂ into SnS₂ (Zribi 2019). It was 0.4 to 0.5 eV too small into BN from three dichalcogenides (Ulstrup 2019, Sushko 2020, Magorrian 2022), and 0.4 too large from MoSe₂ into PbI₂ (Xiao 2020). From WS₂ into GaS it is 0.97 eV, against 0.58 for stoichiometric GaS and 0.92 for a sulphur-poor film (Lu 2021). The least change below is a guess from those misses. No binding energy was checked.", "properties": {"barrier for electrons": {"bar": "unchecked", "least_change_taken_as_resolved": "0.6 eV"}}, "failed": {"barrier for holes": "an error in a change of 1.12 eV, against a bar of 0.35 and 1.07 for predicting no change, mostly through three doubtful measurements among nine"}}, "caution": "Some of these results are doubtful; see the notes after them.", "first": {"name": "SnS", "formula": "SnS", "structure_type": "puckered, like black phosphorus", "edges_against_the_facing_vacuum_eV": {"r2SCAN": {"valence": -4.925, "conduction": -3.03}, "HSE06": {"valence": -5.128, "conduction": -2.912}, "HSE06_with_spin_orbit_shift": {"valence": -5.123, "conduction": -2.997}}, "edges_in_this_cell's_zone": ["0.56 Å⁻¹ from Γ", "0.66 Å⁻¹ from Γ"], "gap_eV": 2.126, "least_direct_gap_eV": 2.324, "vacuum_rise_from_far_to_facing_side_eV": -0.0, "before_relaxing": {"symbols": ["Sn", "S", "Sn", "S"], "cell": [[4.026, 0.0, 0.0], [0.0, 4.4408, 0.0], [0.0, 0.0, 16.5864]], "positions": [[0.0, 0.177632, 9.5864], [2.013, 2.042768, 9.5864], [2.013, 2.398032, 7.0], [0.0, -0.177632, 7.0]]}, "relaxed": {"symbols": ["Sn", "S", "Sn", "S"], "cell": [[3.966142, 0.0, 0.0], [0.0, 4.347258, 0.0], [0.0, 0.0, 16.953471]], "positions": [[0.0, 0.215361, 9.953471], [1.983071, 1.958268, 9.53263], [1.983071, 2.38899, 7.0], [0.0, 4.131897, 7.420841]]}}, "second": {"name": "Mo0.75W0.25Se2", "formula": "Mo3WSe8", "structure_type": "trigonal prisms, with the metals ordered in a 2×2 cell", "edges_against_the_facing_vacuum_eV": {"r2SCAN": {"valence": -5.492, "conduction": -3.923}, "HSE06": {"valence": -5.688, "conduction": -3.773}, "HSE06_with_spin_orbit_shift": {"valence": -5.556, "conduction": -3.78}}, "edges_in_this_cell's_zone": ["K", "K"], "gap_eV": 1.776, "least_direct_gap_eV": 1.776, "vacuum_rise_from_far_to_facing_side_eV": -0.0, "before_relaxing": {"symbols": ["Se", "Mo", "Se", "Se", "Mo", "Se", "Se", "Mo", "Se", "Se", "W", "Se"], "cell": [[6.7072, 0.0, 0.0], [-3.3536, 5.808606, 0.0], [0.0, 0.0, 17.349461]], "positions": [[-0.0, 1.936202, 7.0], [0.0, 0.0, 8.674731], [-0.0, 1.936202, 10.349461], [-1.6768, 4.840505, 7.0], [-1.6768, 2.904303, 8.674731], [-1.6768, 4.840505, 10.349461], [3.3536, 1.936202, 7.0], [3.3536, 0.0, 8.674731], [3.3536, 1.936202, 10.349461], [1.6768, 4.840505, 7.0], [1.6768, 2.904303, 8.674731], [1.6768, 4.840505, 10.349461]]}, "relaxed": {"symbols": ["Se", "Mo", "Se", "Se", "Mo", "Se", "Se", "Mo", "Se", "Se", "W", "Se"], "cell": [[6.615529, 0.0, 0.0], [-3.307764, 5.729216, 0.0], [0.0, 0.0, 17.323961]], "positions": [[0.001049, 1.910344, 7.00189], [-3.303195, 5.726578, 8.661981], [0.001049, 1.910344, 10.322072], [-1.653882, 4.774347, 7.0], [-1.653882, 2.869885, 8.661981], [-1.653882, 4.774347, 10.323961], [3.306716, 1.910344, 7.00189], [-0.00457, 5.726578, 8.661981], [3.306716, 1.910344, 10.322072], [1.653882, 4.773136, 7.00189], [1.653882, 2.864608, 8.661981], [1.653882, 4.773136, 10.322072]]}}, "alignment": "type II, with electrons in Mo₀.₇₅W₀.₂₅Se₂ and holes in SnS, 1.38 eV apart", "barriers_from_first_into_second_eV": {"electron": -0.749, "hole": 0.4}, "stack": {"principal_strains": [[0.0073, -0.0183], [0.0194, -0.0071]], "spacing_A": 3.376, "rigid_binding_meV_per_A2": 19.45, "rise_of_second_sheet_by_the_dipole_eV": 0.034, "before_relaxing": {"symbols": ["Sn", "S", "Sn", "S", "Sn", "S", "Sn", "S", "Sn", "S", "Sn", "S", "Sn", "S", "Sn", "S", "Sn", "S", "Sn", "S", "Sn", "S", "Sn", "S", "Sn", "S", "Sn", "S", "Sn", "S", "Sn", "S", "Sn", "S", "Sn", "S", "Se", "Mo", "Se", "Se", "Mo", "Se", "Se", "Mo", "Se", "Se", "W", "Se", "Se", "Mo", "Se", "Se", "Mo", "Se", "Se", "Mo", "Se", "Se", "W", "Se", "Se", "Mo", "Se", "Se", "Mo", "Se", "Se", "Mo", "Se", "Se", "W", "Se", "Se", "Mo", "Se", "Se", "Mo", "Se", "Se", "Mo", "Se", "Se", "W", "Se"], "cell": [[11.680501, 0.0, 0.0], [0.0, 13.136757, 0.0], [0.0, 0.0, 24.093432]], "positions": [[0.0, 0.216929, 9.953471], [1.94675, 1.97253, 9.53263], [1.94675, 2.406389, 7.0], [0.0, 4.16199, 7.420841], [0.0, 4.595848, 9.953471], [1.94675, 6.351449, 9.53263], [1.94675, 6.785308, 7.0], [0.0, 8.540909, 7.420841], [0.0, 8.974767, 9.953471], [1.946751, 10.730368, 9.53263], [1.946751, 11.164227, 7.0], [0.0, 12.919828, 7.420841], [3.8935, 0.216929, 9.953471], [5.840251, 1.97253, 9.53263], [5.840251, 2.406389, 7.0], [3.8935, 4.16199, 7.420841], [3.8935, 4.595848, 9.953471], [5.840251, 6.351449, 9.53263], [5.840251, 6.785308, 7.0], [3.893501, 8.540909, 7.420841], [3.893501, 8.974767, 9.953471], [5.840251, 10.730368, 9.53263], [5.840251, 11.164227, 7.0], [3.893501, 12.919828, 7.420841], [7.787001, 0.216929, 9.953471], [9.733751, 1.97253, 9.53263], [9.733751, 2.406389, 7.0], [7.787001, 4.16199, 7.420841], [7.787001, 4.595848, 9.953471], [9.733751, 6.351449, 9.53263], [9.733751, 6.785308, 7.0], [7.787001, 8.540909, 7.420841], [7.787001, 8.974767, 9.953471], [9.733751, 10.730368, 9.53263], [9.733751, 11.164227, 7.0], [7.787001, 12.919828, 7.420841], [7.123008, 8.379432, 17.091542], [11.985123, 6.738379, 15.431451], [7.123008, 8.379432, 13.77136], [10.043751, 6.738378, 17.093432], [9.073066, 8.375936, 15.431451], [10.043751, 6.738378, 13.769471], [4.204735, 6.738379, 17.091542], [9.073066, 5.100821, 15.431451], [4.204735, 6.738379, 13.77136], [7.123009, 5.097325, 17.091542], [6.150251, 6.738379, 15.431451], [7.123009, 5.097325, 13.77136], [1.282758, 5.095243, 17.091542], [6.144872, 3.454189, 15.431451], [1.282758, 5.095243, 13.77136], [4.203501, 3.454189, 17.093432], [3.232815, 5.091746, 15.431451], [4.203501, 3.454189, 13.769471], [10.044985, 3.454189, 17.091542], [3.232816, 1.816632, 15.431451], [10.044985, 3.454189, 13.77136], [1.282759, 1.813136, 17.091542], [0.310001, 3.45419, 15.431451], [1.282759, 1.813136, 13.77136], [7.123008, 1.811053, 17.091542], [11.985123, 0.17, 15.431451], [7.123008, 1.811053, 13.77136], [10.043751, 0.17, 17.093432], [9.073065, 1.807557, 15.431451], [10.043751, 0.17, 13.769471], [4.204735, 0.17, 17.091542], [9.073066, 11.6692, 15.431451], [4.204735, 0.17, 13.77136], [7.123009, 11.665704, 17.091542], [6.150251, 0.17, 15.431451], [7.123009, 11.665704, 13.77136], [1.282758, 11.663621, 17.091542], [6.144873, 10.022568, 15.431451], [1.282758, 11.663621, 13.77136], [4.203501, 10.022568, 17.093432], [3.232815, 11.660125, 15.431451], [4.203501, 10.022568, 13.769471], [10.044985, 10.022568, 17.091542], [3.232816, 8.38501, 15.431451], [10.044985, 10.022568, 13.77136], [1.282759, 8.381514, 17.091542], [0.310001, 10.022568, 15.431451], [1.282759, 8.381514, 13.77136]]}, "relaxed": {"symbols": ["Sn", "S", "Sn", "S", "Sn", "S", "Sn", "S", "Sn", "S", "Sn", "S", "Sn", "S", "Sn", "S", "Sn", "S", "Sn", "S", "Sn", "S", "Sn", "S", "Sn", "S", "Sn", "S", "Sn", "S", "Sn", "S", "Sn", "S", "Sn", "S", "Se", "Mo", "Se", "Se", "Mo", "Se", "Se", "Mo", "Se", "Se", "W", "Se", "Se", "Mo", "Se", "Se", "Mo", "Se", "Se", "Mo", "Se", "Se", "W", "Se", "Se", "Mo", "Se", "Se", "Mo", "Se", "Se", "Mo", "Se", "Se", "W", "Se", "Se", "Mo", "Se", "Se", "Mo", "Se", "Se", "Mo", "Se", "Se", "W", "Se"], "cell": [[11.680501, 0.0, 0.0], [0.0, 13.136757, 0.0], [0.0, 0.0, 23.645147]], "positions": [[0.008952, 0.210979, 9.971046], [1.949114, 1.994781, 9.549423], [1.943856, 2.408364, 7.002568], [-0.002885, 4.166217, 7.412475], [-0.007353, 4.588509, 9.962531], [1.929033, 6.371505, 9.566068], [1.944284, 6.782237, 7.011447], [-0.00516, 8.542162, 7.410861], [-0.016472, 8.973325, 9.956952], [1.945542, 10.720503, 9.565281], [1.943981, 11.154478, 7.005825], [0.007416, 12.919399, 7.420749], [3.879556, 0.194606, 9.907062], [5.829123, 1.982824, 9.570775], [5.838461, 2.404093, 7.011615], [3.894396, 4.172708, 7.40254], [3.888672, 4.609666, 9.948537], [5.86113, 6.360412, 9.574857], [5.841929, 6.775286, 7.01193], [3.903027, 8.536605, 7.407992], [3.891427, 8.952744, 9.961393], [5.836733, 10.734996, 9.576673], [5.84291, 11.15609, 7.011294], [3.891616, 12.91772, 7.360832], [7.786303, 0.214323, 9.969768], [9.737547, 1.970687, 9.567437], [9.736881, 2.402871, 7.008895], [7.78831, 4.161513, 7.386342], [7.798804, 4.569941, 9.938763], [9.73089, 6.357099, 9.550255], [9.734381, 6.778271, 7.0], [7.786078, 8.544608, 7.384795], [7.808017, 8.979263, 9.928555], [9.739537, 10.772612, 9.548019], [9.733165, 11.168124, 7.001766], [7.780768, 12.923298, 7.416882], [7.128447, 8.381085, 16.644426], [0.3015, 6.739022, 14.969444], [7.109319, 8.374772, 13.347206], [10.050802, 6.738756, 16.629114], [9.066434, 8.374048, 14.976599], [10.045322, 6.741555, 13.309868], [4.197255, 6.737488, 16.643807], [9.069364, 5.103523, 14.97451], [4.21181, 6.737259, 13.320091], [7.130917, 5.094955, 16.639998], [6.131989, 6.739117, 15.001273], [7.112588, 5.108084, 13.344624], [1.283439, 5.093682, 16.624834], [6.139645, 3.450314, 14.988619], [1.296393, 5.092692, 13.321173], [4.206568, 3.454651, 16.645147], [3.232665, 5.089376, 14.98138], [4.210038, 3.440979, 13.33468], [10.051488, 3.457053, 16.626484], [3.224169, 1.816939, 14.994013], [10.044803, 3.455791, 13.311555], [1.273491, 1.813672, 16.630807], [0.299549, 3.454669, 14.968767], [1.285143, 1.810611, 13.317377], [7.134511, 1.810743, 16.637539], [0.294273, 0.168222, 14.972224], [7.127306, 1.813346, 13.320776], [10.044951, 0.169435, 16.629116], [9.068083, 1.810229, 14.974883], [10.040509, 0.170531, 13.316111], [4.214591, 0.16947, 16.64214], [9.066561, 11.666522, 14.974389], [4.216371, 0.174623, 13.354502], [7.134306, 11.664533, 16.639849], [6.15641, 0.168509, 14.985928], [7.122682, 11.655599, 13.323184], [1.277012, 11.662145, 16.629946], [6.136118, 10.025188, 14.993417], [1.287955, 11.665311, 13.314297], [4.201517, 10.023619, 16.64383], [3.224208, 11.661955, 14.988896], [4.208621, 10.033092, 13.330098], [10.053837, 10.020465, 16.625162], [3.232786, 8.38528, 14.980347], [10.045902, 10.018597, 13.315593], [1.286108, 8.381556, 16.625144], [0.305777, 10.02124, 14.968487], [1.301065, 8.380403, 13.319117]]}}, "notes_on_the_results": {"warnings": ["One barrier is too near zero for this method to settle the type of alignment."]}, "run_times": ["r²SCAN+rVV10 relaxation of a free sheet in VASP, on 8×8 k-points (4 atoms): 1,563 s on 16 vCPUs (AMD EPYC).", "r²SCAN and HSE06 bands of a free sheet in VASP, on 12×12 k-points (4 atoms): 526 s on 16 vCPUs (AMD EPYC).", "r²SCAN bands of a free sheet with spin–orbit coupling in VASP, on 36×36 k-points (4 atoms): 2,094 s on 16 vCPUs (AMD EPYC).", "r²SCAN+rVV10 relaxation of a free sheet in VASP, on 5×5 k-points (12 atoms): 1,054 s on 16 vCPUs (AMD EPYC).", "r²SCAN and HSE06 bands of a free sheet in VASP, on 6×6 k-points (12 atoms): 244 s on 60 vCPUs (AMD EPYC).", "r²SCAN bands of a free sheet with spin–orbit coupling in VASP, on 6×6 k-points (12 atoms): 216 s on 60 vCPUs (AMD EPYC).", "r²SCAN+rVV10 search for the stack's spacing in VASP, on 2×2 k-points (84 atoms): 2,346 s on 60 vCPUs (Intel Xeon).", "r²SCAN+rVV10 relaxation of the stack in VASP, on 2×2 k-points (84 atoms): 2,273 s on 60 vCPUs (Intel Xeon).", "r²SCAN+rVV10 energy and dipole of the stack in VASP, on 2×2 k-points (84 atoms): 661 s on 60 vCPUs (Intel Xeon).", "r²SCAN+rVV10 energy and dipole of the stack's lower sheet in VASP, on 2×2 k-points (36 atoms): 678 s on 60 vCPUs (AMD EPYC).", "r²SCAN+rVV10 energy and dipole of the stack's upper sheet in VASP, on 2×2 k-points (48 atoms): 412 s on 60 vCPUs (Intel Xeon)."]}